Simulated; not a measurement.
{"formula": "YPdBi", "space_group": "F-43m", "property": "effective masses", "method": {"name": "r²SCAN without spin–orbit coupling or phonons, as the bare bands' conductivity masses, averaged over each edge's carriers at 300 K", "program": "The DFT code and BoltzTraP2 26.3.1"}, "notes": ["The distance to the next band is the least at one k-point, among the states within 0.1 eV of the edge.", "Spin–orbit coupling on its heavy atoms can change the masses markedly.", "Spin–orbit coupling splits a degenerate valence top, and in our tests on nine cubic crystals made the holes' density-of-states mass 1.8 times lighter.", "Coordinates of k are in the reciprocal axes of the conventional cell.", "The remaining notes are on the crystal's structure and ground state.", "The ground state's two gaps alone don't show whether spin–orbit coupling has inverted the bands.", "Without spin–orbit coupling, the gap in r²SCAN of a compound of Pb, Bi or Po can be far wider than the real one, as it is in PbTe and Bi₂Te₃.", "With spin–orbit coupling a gap in r²SCAN is usually too narrow, unless the bands are inverted, so it needn't be nearer the real one than the gap without."], "caution": "Some of these results are doubtful; see the notes after them.", "structure": {"cell": {"a": 6.686}, "sites": [["Y", "4a", 0, 0, 0], ["Pd", "4c", 0.25, 0.25, 0.25], ["Bi", "4b", 0.5, 0.5, 0.5]], "relaxed_in": "r²SCAN", "starting_structure": "a calculated one from the Materials Project"}, "values": {"electron_mass_mₑ": 0.49, "electron_density_of_states_mass_mₑ": 1.5, "effective_density_of_conduction_states_at_300_K_per_cm3": 4.6e+19, "conduction_bottom_at": "Γ", "distance_to_the_next_conduction_band_eV": 1.02, "hole_mass_mₑ": 0.2, "hole_density_of_states_mass_mₑ": 0.57, "effective_density_of_valence_states_at_300_K_per_cm3": 1.1e+19, "valence_top_at": "Γ", "distance_to_the_next_valence_band_eV": 0.0}, "ground_state": {"method": "r²SCAN", "program": "dft", "energy_above_hull_meV_per_atom": 0, "magnetic_order": "none"}, "notes_on_the_results": {"notes": ["Three bands meet at the valence top.", "Spin–orbit coupling may invert these bands, which would make these masses false.", "With spin–orbit coupling the conduction bottom is at a point near k = (1, 0.03, 0), so the electrons' masses may differ from these."], "on_the_method": {"known_error": "Spin–orbit coupling takes much of this crystal's gap, so these masses can be far off, which our tests don't cover."}}, "run_times": {"this_property": ["r²SCAN single point with band energies, 6 runs (3 atoms, 7×7×7 k-mesh): from 4 s (bands at 35 k-points) to 10 s (bands at 185 k-points) on 4 vCPUs, summing to 43 s.", "BoltzTraP2, band interpolation and Boltzmann transport (3 atoms, 4 bands, 526 irreducible k-points): 23 s on 4 vCPUs (Intel Xeon).", "Together these used 4.4 vCPU-minutes."]}}